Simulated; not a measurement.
{"formula": "Cs3ZnBr5", "space_group": "I4/mcm", "property": "lattice thermal conductivity", "of": {"temperature_K": 600}, "method": {"name": "the phonons' Boltzmann equation with three-phonon, four-phonon and isotope scattering, and wave-like tunnelling between branches, on forces from r²SCAN+rVV10", "program": "The DFT code, phono3py 4.13 and FourPhonon 1.3, with our own scripts for the force constants", "known_error": "In our tests near 300 K, some in PBEsol, crystals that were too anharmonic for this method or had imaginary modes came out at 0.3 to 4 times the measured value."}, "notes": ["The crystal is taken as perfectly ordered, and any mixing of its elements on one kind of site, as in a solid solution, would usually lower the conductivity, and greatly if their masses differ widely.", "An element's sites are numbered in the order in which the structure lists them.", "Wavevectors q are in the reciprocal axes of the conventional cell.", "The remaining notes are on the crystal's structure and ground state.", "The gap of a halide in r²SCAN+rVV10 is typically 25 to 35% too narrow, by our tests."], "caution": "Some of these results are doubtful; see the notes after them.", "values": {"conductivity_W_per_m_K": null}, "structure": {"cell": {"a": 9.485, "c": 15.068}, "sites": [["Cs", "4a", 0, 0, 0.25], ["Cs", "8h", 0.1578, 0.6578, 0], ["Zn", "4b", 0, 0.5, 0.25], ["Br", "4c", 0, 0, 0], ["Br", "16l", 0.145, 0.645, 0.3435]], "relaxed_in": "r²SCAN+rVV10", "starting_structure": "a calculated one from the Materials Project"}, "ground_state": {"method": "r²SCAN+rVV10", "program": "dft", "energy_above_hull_meV_per_atom": 0, "magnetic_order": "none"}, "notes_on_the_results": {"notes": ["The conductivity isn't settled, since in displacements as large as thermal motion's at 600 K the cubic forces are 43.6% of the harmonic ones, and we trust force constants of the lattice at rest only up to 30%. The fitted force constants give no imaginary phonon.", "Its phonons' widths are on average 20.6% of their frequencies, counting none as over 100%, where we trust this perturbation theory only up to 8%. Without four-phonon scattering, whose calculated rates are unsure once they are so high, the mean width would be 9.0%. The solution itself came to 0.22 W/(m K), as a mean over directions. That and the figures below may be far off, and count as no values. In our tests, crystals that were too anharmonic mostly came out at 0.4 to 0.9 times their measured conductivities, but CuI at 4 times. The force constants were fitted to the forces in 66 randomly displaced supercells, with Born charges found by perturbation theory with r²SCAN.", "By direction, the solution came to 0.21 W/(m K) in the plane of a and b, and 0.25 along c.", "The heat capacity is 1.09 MJ/(m³ K). In displacements as large as classical thermal motion's, the cubic forces are 44% of the harmonic ones. The strongest bonds set that figure, which says little of a loosely held atom. Over all the modes, most of which carry little heat, the phonons' widths are on average 20.6% of their frequencies, and would be 9.0% without four-phonon scattering. Four-phonon collisions make 30% of the scattering of those that carry the heat.", "Half of the heat is carried by phonons below 21 cm⁻¹, and nine tenths below 56, in a spectrum that reaches 231 and whose widest gap runs from 104 to 181. Half is carried by free paths of over 2.4 nm, in modes that hold 0.96% of the heat capacity. Half is carried by phonons that are faster than 1.4 km/s, and half by those that live longer than 1.7 ps. These medians follow whichever modes still carry the heat, so more scattering can raise them.", "By frequency, in steps of 10 cm⁻¹ from zero, the shares of the heat are 12, 35, 26, 10, 4, 4, 3 and 2%, with 3% above 80. By branch, counted from the lowest at each wavevector, the first 6 carry 24, 24, 21, 4, 5 and 3%, and the other 48 together 19%.", "These are the 8 modes with the largest shares of the heat on this mesh of 490 wavevectors, each with its number of equivalent wavevectors, its frequency, speed and lifetime, and their joint share: branch 3 at q = (1/7, 0, 0), ×4, 11 cm⁻¹, 2.2 km/s, 6.5 ps, 3.7%; branch 3 at q = (1/7, 0, 1/5), ×8, 17 cm⁻¹, 2.5 km/s, 3.1 ps, 3.6%; branch 1 at q = (1/7, 0, 0), ×4, 7 cm⁻¹, 1.4 km/s, 14 ps, 3.3%; branch 2 at q = (1/7, 0, 0), ×4, 9 cm⁻¹, 1.7 km/s, 9.1 ps, 3.0%; branch 2 at q = (1/7, 0, 1/5), ×8, 10 cm⁻¹, 1.5 km/s, 6.8 ps, 2.9%; branch 3 at q = (0, 0, 1/5), ×2, 10 cm⁻¹, 2.3 km/s, 11 ps, 2.8%; branch 1 at q = (1/7, 1/7, 1/5), ×8, 10 cm⁻¹, 1.4 km/s, 5.9 ps, 2.0%; branch 3 at q = (1/7, 1/7, 0), ×4, 17 cm⁻¹, 2.3 km/s, 3.8 ps, 1.9%. The modes nearest Γ also stand for the longer waves that the mesh misses, so their shares, and those of the lowest frequencies, depend on the mesh. The four-phonon rates are sampled at random, so the lifetime and share of a mode that is scattered mostly that way can be far off.", "It would be 22% higher without four-phonon scattering, the same with one isotope of each element, and the same by relaxation times. Tunnelling between modes gives 62% of it, or 0.13 W/(m K), which is left out of the shares of the heat above. Our own correction for the longest sound waves, which phono3py's mesh samples poorly, gives 5% of the conductivity. In grains of 100 nm, whose walls scatter every phonon, it is 0.21 W/(m K), or 95% as much. That includes 0.13 W/(m K) of tunnelling, which was calculated again with the walls' scattering added to the modes' widths. Of the heat in those grains, tunnelling aside, half is carried below 22 cm⁻¹ and nine tenths below 57, and the lowest three branches carry 68%. With tunnelling, the conductivity within such a grain is 0.20 W/(m K) along a, 0.20 along b and 0.24 along c. Tunnelling isn't calculated again for the mean values without four-phonon scattering and with one isotope of each element, but is held at 0.13 W/(m K).", "By the fitted force constants, the lowest optical mode at Γ is 22 cm⁻¹, with 52% of its kinetic energy on Br (52% on Br2), 35% on Cs (35% on Cs2) and 13% on Zn; and the lowest mode of the waves that double the cell, at q = (1/2, 1/2, 0), is 19 cm⁻¹, with 55% of its kinetic energy on Br (49% on Br2), 33% on Cs (33% on Cs2) and 13% on Zn. Under 40 cm⁻¹ the fit can be off by tens of cm⁻¹, and can hide a weak instability. A mode can be low because its atoms are heavy, so these shares needn't show which atom is held most loosely.", "At 600 K its phonons are strongly damped. Heat then also shifts their frequencies, which is left out, and can change the value by a third or more.", "A separate calculation of its harmonic spectrum, by frozen waves, found no imaginary mode at its own wavevectors."]}, "run_times": {"this_property": ["Drawing of randomly displaced supercells: 2 s on 4 vCPUs (AMD EPYC).", "r²SCAN+rVV10 single point, 70 runs: from 9 s (54 atoms, 2 k-points) to 32 s (90 atoms, 4 k-points) on 16 vCPUs (AMD EPYC), summing to 19 min.", "r²SCAN DFPT permittivity and Born charges with their ground state (18 atoms, 16 k-points, further k-points of its own for the field's response): 29 s on 16 vCPUs (AMD EPYC).", "phono3py and FourPhonon, phonon Boltzmann transport with three-phonon scattering and randomly sampled four-phonon processes, after a fit of force constants to given forces (18 atoms, 490 three-phonon q-points): 4.8 min on 16 vCPUs (Intel Xeon).", "Together these used 6.4 vCPU-hours."]}}